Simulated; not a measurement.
{"material": "amorphous Hf₅₅Al₄₅ oxide", "family": "amorphous high-κ oxides", "design": {"base": "Al", "second": "Hf", "second_percent": 55, "third": null, "third_percent": 0, "fourth": null, "fourth_percent": 0, "nitrogen": 0}, "nominal_atomic_percent": {"Al": 16.22, "Hf": 19.82, "O": 63.96}, "method": "One cell of this glass, which learned potentials quenched from the melt and DFT then relaxed. One cell's values scatter about the glass's. Springs kept the hot anions from pairing. So fast a quench leaves more disorder than a real glass has, and the composition may really crystallise or unmix. VASP then calculated the cells in r²SCAN+rVV10 at one k-point, without spin. A cell counts as relaxed if no force is over 0.15 eV/Å. A learned potential proposes how the ions follow a strain or a field, and directions in which it slides are pinned. That can leave one cell's modulus a fifth too high. The moduli are Voigt's averages, an upper bound. Neighbours are counted within 1.32 times the cation's usual distance to its three nearest anions, and their means are over the cations. The mean bond length averages each kind of bond's median. The formation energy is from the elements' crystals and molecules, whose runs had their own cutoff and k-meshes, with no correction. The electrons' responses are plain r²SCAN's. The spectrum is of independent electrons on a finer mesh, with the empty bands raised by HSE06's shift. Tauc's line is fitted where α is 30,000 to 200,000 per cm, and no gap is given where it ends well below the cells' lowest transitions. The index is at 633 nm, from ε∞ in a finite field, with that spectrum's dispersion.", "check_against_measurements": {"summary": "Against measurements on dense films and bulk glasses of oxides and oxynitrides, this method's mean error, and its root-mean-square error in a change, were: density 1% low and 5% (45 cases); Young's modulus 18% low and 21% (29 cases); index 1% high and 3% (34 cases); dielectric constant κ 3% low and 37% (76 cases); Tauc gap 13% low and 23% (31 cases, and 1 with no value). Over amorphous materials of all sorts, they were 1% high and 2% for 50 bond lengths, and 1% high and 13% for 53 coordination numbers. No formation energy or thermal conductivity was compared.", "properties": {"density": {"bar": "met", "least_change_taken_as_resolved": "12%"}, "Young's modulus": {"bar": "missed, with an error in a change of 21% (23% among films), against a bar of 11% and 64% for predicting no change", "least_change_taken_as_resolved": "26%"}, "refractive index": {"bar": "missed, with an error in a change of 4.1% among films, against a bar of 3.5% and 19% for predicting no change", "least_change_taken_as_resolved": "7%"}, "dielectric constant κ": {"bar": "missed, with an error in a change of 37% (45% among films), against a bar of 15% and 90% for predicting no change", "least_change_taken_as_resolved": "57%"}, "Tauc gap": {"bar": "missed, with an error in a change of 23%, against a bar of 9% and 39% for predicting no change", "least_change_taken_as_resolved": "26%"}, "mean bond length": {"bar": "missed, with an error in a change of 2.7% among films, against a bar of 2% and 22% for predicting no change", "least_change_taken_as_resolved": "4%"}, "mean coordination number": {"bar": "missed, with an error in a change of 13% (15% among films), against a bar of 10% and 69% for predicting no change", "least_change_taken_as_resolved": "17%"}}}, "atoms_in_the_cell": {"Al": 16, "Hf": 20, "O": 64}, "density_g_per_cm3": 7.228, "youngs_modulus_gpa": 150.858, "mean_coordination": 5.611, "mean_bond_length_angstrom": 1.997, "formation_energy_ev_per_atom": -3.509, "static_dielectric_constant": 14.603, "refractive_index": 1.946, "tauc_gap_ev": 5.617, "bulk_modulus_gpa": 140.649, "shear_modulus_gpa": 57.09, "electronic_dielectric_constant": 3.694, "hse06_gap_between_levels_at_gamma_ev": 5.346, "failures": [], "structure_from_the_learned_potential": {"cubic_cell_side_angstrom": 10.507, "positions_angstrom": {"Al": [[6.226, 1.442, 7.697], [4.062, 2.959, 8.583], [7.758, 2.81, 2.959], [6.172, 1.522, 4.963], [5.506, 6.835, 3.957], [1.419, 1.854, 9.572], [8.153, 7.13, 7.408], [3.588, 5.038, 3.107], [8.073, 0.387, 9.355], [6.532, 2.227, 0.308], [2.742, 4.594, 0.412], [6.561, 9.135, 5.781], [0.832, 4.781, 8.546], [3.438, 8.183, 5.092], [9.563, 7.846, 4.855], [5.825, 8.712, 8.812]], "Hf": [[6.154, 4.95, 9.271], [1.486, 7.528, 2.019], [6.7, 9.801, 1.919], [2.862, 0.021, 7.56], [9.813, 10.488, 1.277], [3.948, 5.361, 6.123], [1.762, 10.319, 3.724], [10.203, 9.186, 7.93], [1.08, 2.67, 2.282], [9.016, 7.155, 0.121], [3.8, 10.029, 0.368], [5.187, 6.871, 0.917], [9.504, 3.978, 0.181], [4.478, 1.851, 2.657], [9.765, 2.064, 7.352], [9.256, 0.299, 4.635], [3.025, 7.409, 8.813], [9.427, 5.253, 3.351], [7.484, 4.427, 5.884], [1.413, 3.253, 5.323]], "O": [[6.942, 6.386, 0.025], [8.421, 10.483, 2.767], [0.102, 3.12, 9.008], [2.138, 5.697, 9.376], [5.299, 0.825, 0.859], [9.281, 0.052, 6.813], [0.173, 9.335, 4.679], [5.787, 0.327, 3.446], [0.547, 4.097, 3.777], [3.238, 8.032, 0.429], [8.444, 8.858, 0.987], [0.964, 4.164, 0.886], [5.812, 5.657, 5.396], [6.216, 0.295, 6.216], [8.608, 6.273, 4.935], [9.35, 3.773, 6.435], [8.737, 8.029, 8.836], [9.854, 5.486, 9.333], [4.168, 1.566, 7.507], [2.284, 1.885, 3.953], [4.995, 2.607, 4.342], [3.698, 6.514, 4.326], [6.523, 10.394, 8.762], [7.54, 3.74, 10.297], [0.533, 1.592, 0.601], [5.225, 5.627, 2.615], [9.305, 3.124, 2.121], [2.824, 9.849, 5.651], [6.314, 2.746, 1.983], [0.411, 7.491, 0.373], [2.635, 0.526, 9.707], [0.001, 7.025, 3.402], [7.708, 4.306, 3.846], [3.215, 7.149, 6.736], [6.486, 2.81, 6.477], [4.568, 4.485, 7.843], [8.025, 1.798, 8.304], [3.078, 4.25, 4.707], [3.18, 3.441, 2.013], [5.685, 8.886, 0.21], [5.655, 2.614, 9.27], [7.415, 5.54, 7.678], [9.059, 5.591, 1.435], [0.893, 9.485, 1.912], [7.852, 0.994, 0.474], [2.704, 3.137, 9.664], [4.133, 9.3, 8.574], [2.627, 8.513, 3.493], [5.226, 8.333, 5.003], [1.164, 1.173, 7.852], [1.628, 8.828, 8.179], [3.108, 0.335, 2.106], [9.722, 7.651, 6.659], [0.116, 1.707, 5.495], [6.739, 8.208, 7.275], [8.099, 9.006, 4.899], [5.029, 7.002, 9.036], [7.858, 1.826, 4.436], [1.65, 4.359, 7.002], [2.688, 5.892, 1.811], [4.561, 4.994, 0.079], [0.091, 0.991, 3.056], [6.055, 7.95, 2.555], [9.735, 10.35, 9.56]]}}, "structure_relaxed_by_dft": {"cubic_cell_side_angstrom": 10.491, "positions_angstrom": {"Al": [[6.212, 1.435, 7.696], [4.053, 2.968, 8.564], [7.746, 2.798, 2.954], [6.158, 1.531, 4.975], [5.509, 6.811, 3.965], [1.412, 1.856, 9.549], [8.134, 7.116, 7.39], [3.583, 5.027, 3.104], [8.064, 0.37, 9.335], [6.519, 2.22, 0.306], [2.742, 4.587, 0.407], [6.551, 9.123, 5.768], [0.837, 4.78, 8.531], [3.434, 8.167, 5.083], [9.55, 7.83, 4.837], [5.816, 8.695, 8.806]], "Hf": [[6.154, 4.934, 9.253], [1.486, 7.524, 1.999], [6.699, 9.777, 1.92], [2.854, 0.023, 7.552], [9.803, 10.468, 1.266], [3.902, 5.345, 6.12], [1.771, 10.303, 3.728], [10.18, 9.163, 7.909], [1.089, 2.662, 2.284], [9.0, 7.124, 0.111], [3.786, 10.02, 0.373], [5.178, 6.855, 0.925], [9.5, 3.94, 0.184], [4.481, 1.852, 2.656], [9.743, 2.063, 7.337], [9.245, 0.304, 4.616], [3.012, 7.412, 8.81], [9.413, 5.24, 3.343], [7.465, 4.42, 5.865], [1.41, 3.237, 5.324]], "O": [[6.934, 6.37, 0.025], [8.408, 0.01, 2.75], [0.107, 3.122, 8.98], [2.14, 5.689, 9.371], [5.278, 0.833, 0.847], [9.256, 0.048, 6.805], [0.171, 9.315, 4.662], [5.781, 0.331, 3.442], [0.534, 4.072, 3.773], [3.232, 8.021, 0.448], [8.441, 8.832, 0.998], [0.972, 4.155, 0.883], [5.792, 5.63, 5.402], [6.199, 0.292, 6.213], [8.575, 6.271, 4.918], [9.358, 3.776, 6.408], [8.706, 8.025, 8.818], [9.839, 5.477, 9.318], [4.162, 1.566, 7.499], [2.285, 1.879, 3.973], [4.986, 2.619, 4.344], [3.693, 6.499, 4.331], [6.507, 10.374, 8.753], [7.533, 3.725, 10.284], [0.496, 1.617, 0.581], [5.217, 5.61, 2.619], [9.292, 3.112, 2.119], [2.821, 9.832, 5.64], [6.303, 2.746, 1.978], [0.413, 7.504, 0.344], [2.597, 0.514, 9.697], [0.005, 7.01, 3.397], [7.695, 4.297, 3.836], [3.206, 7.151, 6.733], [6.479, 2.8, 6.477], [4.57, 4.489, 7.83], [8.014, 1.792, 8.296], [3.047, 4.25, 4.68], [3.18, 3.433, 2.008], [5.681, 8.872, 0.221], [5.64, 2.611, 9.26], [7.414, 5.524, 7.666], [9.065, 5.572, 1.425], [0.899, 9.471, 1.91], [7.828, 0.977, 0.468], [2.699, 3.131, 9.65], [4.122, 9.296, 8.582], [2.639, 8.496, 3.472], [5.22, 8.319, 4.993], [1.179, 1.205, 7.814], [1.626, 8.825, 8.164], [3.086, 0.358, 2.102], [9.71, 7.628, 6.643], [0.103, 1.693, 5.476], [6.715, 8.187, 7.262], [8.086, 8.994, 4.881], [5.014, 7.002, 9.041], [7.843, 1.827, 4.442], [1.701, 4.365, 6.998], [2.682, 5.877, 1.808], [4.556, 4.982, 0.079], [0.106, 0.987, 3.043], [6.059, 7.927, 2.56], [9.73, 10.331, 9.54]]}}, "run_times": ["melt and quench on the learned potential PET-MAD-S 1.6, 4 runs (97 to 100 atoms): 4,028 to 4,944 s each on 4 vCPUs (AMD EPYC, Intel Xeon).", "r²SCAN+rVV10 relaxation in VASP, 6 runs (97 to 100 atoms): 232 to 399 s each on 16 vCPUs (AMD EPYC, Intel Xeon).", "r²SCAN response to a field in VASP, 4 runs (97 to 100 atoms): 766 to 1,595 s each on 16 vCPUs (AMD EPYC, Intel Xeon).", "r²SCAN+rVV10 force constants in VASP, 4 runs (97 to 100 atoms): 550 to 874 s each on 16 vCPUs (AMD EPYC, Intel Xeon).", "r²SCAN+rVV10 elastic constants in VASP, 6 runs (97 to 100 atoms): 650 to 1,843 s each on 16 vCPUs (AMD EPYC, Intel Xeon).", "HSE06 levels in VASP, 4 runs (97 to 100 atoms): 132 to 432 s each on 16 vCPUs (AMD EPYC, Intel Xeon).", "r²SCAN optical spectrum in VASP, 4 runs (97 to 100 atoms): 400 to 809 s each on 16 vCPUs (AMD EPYC, Intel Xeon).", "melt and quench on the learned potential PET-MAD-S 1.6 (with VASP's single points, to correct its pressure), 2 runs (97 to 100 atoms): 3,298 to 6,639 s each on 4 vCPUs (AMD EPYC, Intel Xeon)."]}